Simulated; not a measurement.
{"formula": "SrMgPd2Ga4", "space_group": "R-3m", "property": "plasma frequency and Fermi velocity", "method": {"name": "r²SCAN", "program": "The DFT code and BoltzTraP2 26.3.1", "known_error": "In our tests on 28 metals, its plasma frequencies missed the measured ones by 13% in the median and were mostly too high, most of all in the magnets Fe and FeSn, at 1.7 and 2.6 times the measured."}, "notes": ["BoltzTraP2 interpolated the bands from 1008 irreducible k-points. The sums over the Fermi surface are at 300 K, without spin–orbit coupling. The plasma frequency is Drude's, unscreened. All electrons are taken to have one mean free path λ, which isn't calculated. Correlations that make electrons heavier are left out."], "values": {"plasma_frequency_eV": 4.93, "rms_fermi_velocity_1e5_m_per_s": 7.2, "resistivity_times_mean_free_path_1e-16_ohm_m2": 16.2, "lowest_plasma_frequency_eV": 2.89, "highest_plasma_frequency_eV": 5.68, "resistivity_times_mean_free_path_along_best_axis_1e-16_ohm_m2": 13.0, "resistivity_times_mean_free_path_along_worst_axis_1e-16_ohm_m2": 31.8}, "structure": {"cell": {"a": 4.324, "c": 29.244}, "sites": [["Sr", "3a", 0, 0, 0], ["Mg", "3b", 0, 0, 0.5], ["Pd", "6c", 0, 0, 0.221], ["Ga", "6c", 0, 0, 0.1191], ["Ga", "6c", 0, 0, 0.4046]], "relaxed_in": "r²SCAN", "starting_structure": "a calculated one from the Alexandria database"}, "ground_state": {"method": "r²SCAN", "program": "dft", "energy_above_hull_meV_per_atom": 104, "magnetic_order": "none"}, "notes_on_the_results": {"notes": ["The plasma frequency is 5.68 eV in the ab plane and 2.89 along c, with a root mean square of 4.93. On their own k-mesh, these sums have 0.35 states per eV and atom at the Fermi level.", "The resistivity times λ is 13.0 × 10⁻¹⁶ Ω m² in the ab plane and 31.8 along c, with a harmonic mean of 16.2."]}, "run_times": {"this_property": ["r²SCAN single point with band energies (8 atoms, 392 k-points, bands at 66 k-points): 19 s on 4 vCPUs (Intel Xeon).", "r²SCAN single point with band energies, 6 runs (8 atoms, 392 k-points): from 7 s (bands at 144 k-points) to 25 s (bands at 320 k-points) on 16 vCPUs, summing to 72 s.", "BoltzTraP2, band interpolation and Boltzmann transport, 4 runs (8 atoms, 6 bands): from 7 s (66 irreducible k-points) to 12 s (438 irreducible k-points) on 4 vCPUs (AMD EPYC), summing to 40 s.", "Together these used 23 vCPU-minutes."]}}